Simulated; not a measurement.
{"formula": "La2YNpO8", "space_group": "P2/m", "property": "spin–orbit splittings at the band edges", "method": {"name": "r²SCAN with spin–orbit coupling", "program": "dft", "known_error": "In our tests on 11 semiconductors with no atom heavier than tellurium, r²SCAN's split-off energies were typically 5% under the measured ones (in Carrier and Wei, arXiv:cond-mat/0403409), while its gaps are usually too narrow, and its spin splittings have had only one test against measurement (Sakano et al., arXiv:1205.3005)."}, "notes": ["The bands, and so the gap, were made self-consistent with spin–orbit coupling, with no atom moved.", "The crystal has an inversion, which with time reversal keeps every level twofold, so no band's spins are split.", "Coordinates of k are in the reciprocal axes of the conventional cell.", "The remaining notes are on the crystal's structure and ground state.", "Where empty 5f levels set the gap, that in r²SCAN can be far narrower than a hybrid functional's, and we haven't tested it against measurement."], "values": {"r²SCAN_gap_without_the_coupling_eV": 0.76, "r²SCAN_gap_with_the_coupling_eV": 0.67, "valence_top_at": "zone-boundary point k = (0, 0.5, 0)", "conduction_bottom_at": "zone-boundary point k = (0.5, 0.5, −0.5)", "valence_spin_splitting_meV": 0, "valence_spin_splitting_coefficient_α_eV_Å": 0, "conduction_spin_splitting_meV": 0, "conduction_spin_splitting_coefficient_α_eV_Å": 0}, "structure": {"cell": {"a": 3.958, "b": 7.582, "c": 5.607, "beta": 94.74}, "sites": [["La", "2i", 0, 0.2438, 0], ["Y", "1g", 0.5, 0, 0.5], ["Np", "1h", 0.5, 0.5, 0.5], ["O", "2m", 0.0131, 0, 0.2558], ["O", "2n", 0.0626, 0.5, 0.2887], ["O", "4o", 0.463, 0.2811, 0.7227]], "relaxed_in": "r²SCAN", "starting_structure": "a calculated one from the Alexandria database"}, "ground_state": {"method": "r²SCAN", "program": "dft", "energy_above_hull_meV_per_atom": 76, "magnetic_order": "none"}, "notes_on_the_results": {"notes": ["Without the coupling, neither edge is a threefold level that lies clear of the other bands, so no split-off energy is given."]}, "run_times": {"this_property": ["r²SCAN+SOC single point with band energies (12 atoms, 84 k-points, with a search for the band edges over many further k-points): 3.4 min on 16 vCPUs (Intel Xeon)."]}}